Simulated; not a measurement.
{"formula": "NbPd12Sn3", "space_group": "P4/mmm", "property": "relaxed structure and formation energy", "method": {"name": "r²SCAN", "program": "dft", "known_error": "On alloys and other crystals with few anions or none in our tests, it missed measured formation enthalpies by 0.05 eV per atom and volumes by 1.5% on average. Its competing phases and elements may have used any of our builds. Put on one zero, their energies agreed within 0.13 meV per atom in nine of ten, but about one magnetic run in fifty ended in another state."}, "notes": ["A learned potential took the relaxation's first steps, and DFT finished it. No distortion of lower symmetry was looked for, except any that an order of spins or orbitals brings, so the crystal may be unstable against one.", "The values with spin–orbit coupling rest on a further run, with no atom moved. All the others leave it out.", "The hull is built from a list of measured and predicted phases of these elements, in the same method. Most of those were relaxed by a learned potential and then loosely by DFT, which in a few left the potential's cell as it was.", "In our tests the cohesive energies of 22 transition metals missed by 0.4 eV per atom on average, and a compound carries its elements' errors in proportion.", "The states at the Fermi level are averaged over about 0.1 eV.", "A label such as Pd1 counts that element's sites, in the structure's order.", "The formation energy is relative to bcc Nb, fcc Pd (ferromagnetic in r²SCAN, unlike the real metal; the moments lower that metal by about 10 meV per Pd atom) and grey Sn.", "Our list of phases has no other structure of this formula, so none was compared.", "r²SCAN puts grey tin, the reference for Sn, about 0.1 eV per atom too far below white tin, the metal (against the real difference in Mehl et al., arXiv:2010.07168). So a metal's formation energy can be about 0.1 eV too high for each Sn atom, as our fit to measured intermetallics also finds, with a wide scatter. That changes its energy above the hull only where elemental Sn is a competing phase."], "values": {"formation_energy_eV_per_atom": -0.485, "energy_above_hull_meV_per_atom": 1, "cohesive_energy_eV_per_atom": 4.57, "band_gap_eV": 0.0, "states_at_fermi_level_per_eV_per_atom": 0.19, "unenhanced_sommerfeld_coefficient_mJ_per_K2_per_mol_of_atoms": 0.44, "density_g_per_cm3": 11.32, "volume_Å3_per_atom": 15.83, "magnetic_order": "none", "formation_energy_with_spin_orbit_eV_per_atom": -0.481, "band_gap_with_spin_orbit_eV": 0.0, "states_at_fermi_level_with_spin_orbit_per_eV_per_atom": 0.19, "dimensions_of_bonding": 3, "is_polar": false, "nearest_neighbours_Å": {"Nb–Pd": 2.75, "Pd–Pd": 2.75, "Pd–Sn": 2.79}, "neighbours": {"Nb": "12 Pd (8 at 2.75 and 4 at 2.82 Å) [cuboctahedron]", "Pd1": "8 Pd at 2.75 Å and 4 Nb at 2.82 Å [cuboctahedron]", "Pd2, Pd3 and Pd5": "4 Sn at 2.79 to 2.83 Å and 8 Pd at 2.82 to 2.86 Å [cuboctahedron]", "Pd4": "2 Nb at 2.75 Å, 8 Pd (2 at 2.75, 4 at 2.82 and 2 at 2.84 Å) and 2 Sn at 2.91 Å [cuboctahedron]", "Sn1 and Sn2": "12 Pd at 2.79 to 2.91 Å [cuboctahedron]"}, "shortest_distances_of_other_pairs_Å": {"Sn–Sn": 3.96, "Nb–Nb": 3.98}, "lowest_mixture_of_other_formulas": [{"formula": "Pd3Sn", "space_group": "Pm-3m", "share_of_atoms": 0.75, "formation_energy_eV_per_atom": -0.5, "structure_is_from": "the Materials Project"}, {"formula": "NbPd3", "space_group": "Pmmn", "share_of_atoms": 0.25, "formation_energy_eV_per_atom": -0.442, "structure_is_from": "the Materials Project"}], "energy_above_that_mixture_meV_per_atom": 1}, "structure": {"cell": {"a": 3.982, "c": 15.977}, "sites": [["Nb", "1a", 0, 0, 0], ["Pd", "1c", 0.5, 0.5, 0], ["Pd", "1d", 0.5, 0.5, 0.5], ["Pd", "2h", 0.5, 0.5, 0.2456], ["Pd", "4i", 0, 0.5, 0.1186], ["Pd", "4i", 0, 0.5, 0.3738], ["Sn", "1b", 0, 0, 0.5], ["Sn", "2g", 0, 0, 0.2519]], "relaxed_in": "r²SCAN", "before_relaxation": {"source": "a calculated one from the Alexandria database", "space_group": "P4/mmm", "cell": {"a": 4.02, "c": 16.119}, "sites": [["Nb", "1a", 0, 0, 0], ["Pd", "1c", 0.5, 0.5, 0], ["Pd", "1d", 0.5, 0.5, 0.5], ["Pd", "2h", 0.5, 0.5, 0.2458], ["Pd", "4i", 0, 0.5, 0.1188], ["Pd", "4i", 0, 0.5, 0.3739], ["Sn", "1b", 0, 0, 0.5], ["Sn", "2g", 0, 0, 0.2516]]}}, "notes_on_the_results": {"notes": ["The relaxed crystal is itself among the listed phases, one from Alexandria.", "No lower state came from starting with parallel or opposed spins."]}, "run_times": {"relaxation_and_ground_state": ["The learned potential PET-MAD, first guess at the structure, which DFT may not use (16 atoms): 22 s on 4 vCPUs (AMD EPYC).", "r²SCAN single point, 5 runs (16 atoms): from 18 s (32 k-points, spin-polarised) to 36 s (200 k-points, light settings) on 4 vCPUs (Intel Xeon), summing to 2.0 min.", "r²SCAN single point, 7 runs: from 7 s (16 atoms, 243 k-points, spin-polarised, light settings) to 46 s (32 atoms, 100 k-points, spin-polarised, light settings) on 16 vCPUs, summing to 2.7 min.", "r²SCAN relaxation (16 atoms, 196 k-points, 5 steps): 19 s on 16 vCPUs (Intel Xeon).", "r²SCAN single point with band energies (16 atoms, 196 k-points, bands at 111 k-points): 11 s on 16 vCPUs (AMD EPYC).", "r²SCAN single point with density of states (16 atoms, 98 k-points, 784-point k-mesh for the density of states): 30 s on 16 vCPUs (Intel Xeon).", "r²SCAN+SOC single point with density of states (16 atoms, 98 k-points, 784-point k-mesh for the density of states): 94 s on 16 vCPUs (Intel Xeon).", "Together these used 93 vCPU-minutes."]}}